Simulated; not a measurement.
{"formula": "BaV2O6·H2O", "space_group": "P2_12_12_1", "property": "the elastic constants, and the bulk, shear and Young's moduli", "method": {"name": "small strains, starting from the crystal as relaxed in r²SCAN", "program": "our DFT code", "run_in": "r²SCAN", "as_run": ["Our DFT code strained the relaxed crystal, in r²SCAN."], "by_quantity": ["bulk modulus: r²SCAN, Hill's mean"], "in_general": "The cell is strained slightly along each independent direction, its atoms are relaxed, and the elastic constants are read from the stresses, in the ground state's own method and magnetic order. The moduli are Hill's means for a dense polycrystal at 0 K. They say how a perfect crystal gives at first, and nothing of when it yields or breaks. Our DFT code, VASP or ABINIT gives the forces and stresses, and our own scripts fit the constants to them. Outside our DFT code they also relax the atoms, and they correct VASP's stress for its cutoff."}, "notes": ["Our DFT code strained the relaxed crystal, in r²SCAN."], "values": {"bulk_modulus_in_GPa": 34, "shear_modulus_in_GPa": 18, "Young's_modulus_in_GPa": 45}, "structure": {"cell": {"a": 7.39, "b": 8.996, "c": 9.797}, "sites": [["Ba", "4a", 0.237, 0.1051, 0.4737], ["V", "4a", 0.0308, 0.7708, 0.6769], ["V", "4a", 0.2215, 0.4971, 0.4918], ["O", "4a", 0.0075, 0.2373, 0.6607], ["O", "4a", 0.0558, 0.5956, 0.5911], ["O", "4a", 0.1023, 0.3818, 0.3954], ["O", "4a", 0.1051, 0.8598, 0.3353], ["O", "4a", 0.1419, 0.6041, 0.0848], ["O", "4a", 0.1573, 0.3734, 0.8896], ["O", "4a", 0.2139, 0.8733, 0.6705], ["H", "4a", 0.0156, 0.8719, 0.2628], ["H", "4a", 0.152, 0.7599, 0.3258]], "relaxed_in": "r²SCAN", "starting_structure": "one from the Crystallography Open Database (Avtamonova et al., Izvestiya Akademii Nauk SSSR, Neorganicheskie Materialy, 1988), to which we added H by geometry"}, "notes_on_the_results": {"notes": ["Elastic constants in GPa (atoms relaxed under strains of about 1%, x along a and y in the plane of a and b): C₁₁ = 62.2, C₁₂ = 30.4, C₁₃ = 23.9, C₂₂ = 78.0, C₂₃ = 24.5, C₃₃ = 32.7, C₄₄ = 15.3, C₅₅ = 21.0, C₆₆ = 27.1.", "A polycrystal, by Hill's mean: bulk modulus 33.6 GPa, shear modulus 17.6 GPa, Young's modulus 45.0 GPa, Poisson's ratio 0.28."]}, "run_times": {"this_calculation": ["Our DFT code, r²SCAN relaxation in a fixed cell for the elastic constants, 7 runs (48 atoms, 36 k-points): from 60 s (5 steps) to 2.4 min (7 steps) on 16 vCPUs, summing to 12 min."]}}